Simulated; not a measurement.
{"formula": "LiBaLaTe3", "space_group": "Cmcm", "property": "Bader charges", "method": {"name": "r²SCAN+rVV10, with Bader's analysis of the density", "program": "our DFT code", "known_error": "In our tests on over 100 crystals, our DFT code's and VASP's mean charges of an element differed by 0.01 e in the median, and by about 0.3 e at most, in perchlorates, where our DFT code's match a calculation with all the electrons."}, "notes": ["Sites are numbered by element in the order of the structure's list, and are given only where an element's atoms differ by 0.05 e or more.", "A Bader charge is not an oxidation state: in a salt it's usually smaller, and in an alloy it also counts how the atoms share the space.", "Our own script averages the atoms' charges, and gives any maximum of the density on a bond between two like atoms of a non-metal or metalloid to those atoms.", "The values leave out spin–orbit coupling.", "The remaining notes are on the crystal's structure and ground state.", "The gap in r²SCAN+rVV10 is typically 20 to 30% too narrow, by our tests.", "With spin–orbit coupling a gap in r²SCAN+rVV10 is usually too narrow, so it needn't be nearer the real one than the gap without."], "values": {"mean_charges_e": {"Li": 0.87, "Ba": 1.44, "La": 1.74, "Te": -1.35}, "charges_of_unlike_sites_e": {"Te1": -1.4, "Te2": -1.33}, "mean_basin_volumes_Å3": {"Li": 3.9, "Ba": 29.6, "La": 23.4, "Te": 49.9}}, "structure": {"cell": {"a": 4.649, "b": 14.921, "c": 11.92}, "sites": [["Li", "4c", 0, 0.4727, 0.25], ["Ba", "4c", 0, 0.7502, 0.25], ["La", "4a", 0, 0, 0], ["Te", "4c", 0, 0.0765, 0.25], ["Te", "8f", 0, 0.3597, 0.0663]], "relaxed_in": "r²SCAN+rVV10", "starting_structure": "a calculated one from the Alexandria database"}, "ground_state": {"method": "r²SCAN+rVV10", "program": "our DFT code", "energy_above_hull_meV_per_atom": 0, "magnetic_order": "none"}, "run_times": {"this_property": ["Our DFT code, r²SCAN+rVV10 single point with Bader charges (12 atoms, 96 k-points): 55 s on 4 vCPUs (Intel Xeon)."]}}